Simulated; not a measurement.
{"formula": "TcH3C2O2Cl2", "space_group": "P-1", "property": "Raman spectrum", "method": {"name": "harmonic modes at Γ, from force constants by displacements in r²SCAN+rVV10", "program": "The DFT code, with our own scripts for the modes and their symmetries", "known_error": "In our tests on 11 magnets with a gap, ten of them with a U, half of 62 measured Raman lines were met within 1.2%, and nine in ten within 3.8%."}, "notes": ["Only a few kinds of bond are examined in naming a mode's motion, so it may also stretch others.", "Scattering by magnons is left out.", "The remaining notes are on the crystal's structure and ground state.", "Without a U, the gap in r²SCAN+rVV10 of a compound with moments on an open d shell can be several times too narrow.", "r²SCAN+rVV10 can choose the wrong magnetic order, or give one to a crystal that really has none."], "values": {"lines_allowed_by_symmetry": 30, "strongest_line_cm-1": null, "strongest_line_percent_of_area": null, "strongest_line_efficiency_1e-9_per_cm_per_sr": null, "total_efficiency_1e-9_per_cm_per_sr": null, "lines": [{"frequency_cm-1": 74, "symmetry": "Ag", "kinetic_energy_and_motion": "Cl 72%, O 17%"}, {"frequency_cm-1": 79, "symmetry": "Ag", "kinetic_energy_and_motion": "Cl 58%"}, {"frequency_cm-1": 107, "symmetry": "Ag", "kinetic_energy_and_motion": "Cl 63%, Tc 23%"}, {"frequency_cm-1": 123, "symmetry": "Ag", "kinetic_energy_and_motion": "Cl 67%, Tc 17%, O 15%"}, {"frequency_cm-1": 140, "symmetry": "Ag", "kinetic_energy_and_motion": "Cl 42%, C 24%, O 17%"}, {"frequency_cm-1": 153, "symmetry": "Ag", "kinetic_energy_and_motion": "C 62%, H 21%"}, {"frequency_cm-1": 195, "symmetry": "Ag", "kinetic_energy_and_motion": "Cl 90%"}, {"frequency_cm-1": 212, "symmetry": "Ag", "kinetic_energy_and_motion": "H 78%; bends C₂H₃O₂ groups"}, {"frequency_cm-1": 226, "symmetry": "Ag", "kinetic_energy_and_motion": "O 54%, C 18%; turns C₂H₃O₂ groups"}, {"frequency_cm-1": 270, "symmetry": "Ag", "kinetic_energy_and_motion": "Tc 45%, O 30%"}, {"frequency_cm-1": 277, "symmetry": "Ag", "kinetic_energy_and_motion": "O 53%, Tc 33%"}, {"frequency_cm-1": 289, "symmetry": "Ag", "kinetic_energy_and_motion": "Tc 50%, Cl 43%"}, {"frequency_cm-1": 292, "symmetry": "Ag", "kinetic_energy_and_motion": "O 44%, C 31%, H 19%; turns C₂H₃O₂ groups"}, {"frequency_cm-1": 342, "symmetry": "Ag", "kinetic_energy_and_motion": "Tc 47%, Cl 47%"}, {"frequency_cm-1": 365, "symmetry": "Ag", "kinetic_energy_and_motion": "C 42%, O 33%; shifts C₂H₃O₂ groups"}, {"frequency_cm-1": 385, "symmetry": "Ag", "kinetic_energy_and_motion": "Cl 48%, Tc 43%"}, {"frequency_cm-1": 592, "symmetry": "Ag", "kinetic_energy_and_motion": "O 74%, H 16%; bends C₂H₃O₂ groups"}, {"frequency_cm-1": 606, "symmetry": "Ag", "kinetic_energy_and_motion": "C 49%, H 31%, O 20%; bends C₂H₃O₂ groups"}, {"frequency_cm-1": 690, "symmetry": "Ag", "kinetic_energy_and_motion": "O 71%, C 23%; bends C₂H₃O₂ groups"}, {"frequency_cm-1": 971, "symmetry": "Ag", "kinetic_energy_and_motion": "O 59%, C 31%; stretches C–C"}, {"frequency_cm-1": 1030, "symmetry": "Ag", "kinetic_energy_and_motion": "H 61%, C 24%, O 15%; bends C₂H₃O₂ groups"}, {"frequency_cm-1": 1052, "symmetry": "Ag", "kinetic_energy_and_motion": "H 53%, C 45%; bends C₂H₃O₂ groups"}, {"frequency_cm-1": 1368, "symmetry": "Ag", "kinetic_energy_and_motion": "H 80%, C 17%; bends C₂H₃O₂ groups"}, {"frequency_cm-1": 1414, "symmetry": "Ag", "kinetic_energy_and_motion": "H 56%, C 30%; bends C₂H₃O₂ groups"}, {"frequency_cm-1": 1445, "symmetry": "Ag", "kinetic_energy_and_motion": "C 66%, O 21%; stretches C–O"}, {"frequency_cm-1": 1454, "symmetry": "Ag", "kinetic_energy_and_motion": "H 83%; bends C₂H₃O₂ groups"}, {"frequency_cm-1": 1487, "symmetry": "Ag", "kinetic_energy_and_motion": "H 47%, C 42%"}, {"frequency_cm-1": 3041, "symmetry": "Ag", "kinetic_energy_and_motion": "H 97%; stretches C–H symmetrically"}, {"frequency_cm-1": 3113, "symmetry": "Ag", "kinetic_energy_and_motion": "H 91%; stretches C–H antisymmetrically"}, {"frequency_cm-1": 3157, "symmetry": "Ag", "kinetic_energy_and_motion": "H 90%; stretches C–H antisymmetrically"}], "optical_modes_by_where_symmetry_allows_them": {"Raman": "30Ag", "infrared": "27Au"}}, "structure": {"cell": {"a": 6.096, "b": 6.379, "c": 8.077, "alpha": 111.21, "beta": 97, "gamma": 108.58}, "sites": [["Tc", "2i", 0.1638, 0.0239, 0.4586], ["H", "2i", 0.2379, 0.7792, -0.031], ["H", "2i", 0.5219, 0.7583, 0.9555], ["H", "2i", 0.3416, 0.6225, 0.0777], ["C", "2i", 0.2158, 0.432, 0.7895], ["C", "2i", 0.3398, 0.6641, 0.9578], ["O", "2i", 0.0068, 0.6922, 0.2401], ["O", "2i", 0.3324, 0.3535, 0.6783], ["Cl", "2i", 0.135, 0.2025, 0.2613], ["Cl", "2i", 0.355, 0.8554, 0.6101]], "relaxed_in": "r²SCAN+rVV10", "starting_structure": "a measured one from the Crystallography Open Database"}, "ground_state": {"method": "r²SCAN+rVV10", "program": "dft", "energy_above_hull_meV_per_atom": 75, "magnetic_order": "antiferromagnetic"}, "notes_on_the_results": {"notes": ["The lines' areas aren't calculated. The DFT code gives a magnet's only in a GGA, and in PBEsol without a U this one doesn't keep its moments.", "A separate calculation of its harmonic spectrum, by frozen waves, found no imaginary mode at its own wavevectors."]}, "run_times": {"this_property": ["r²SCAN+rVV10 finite-difference Γ-point phonons with their ground state (40 atoms, 36 k-points, spin-polarised): 22 min on 16 vCPUs (AMD EPYC).", "PBEsol single point (40 atoms, 24 k-points, spin-polarised): 15 s on 16 vCPUs (Intel Xeon).", "Together these used 5.9 vCPU-hours."]}}